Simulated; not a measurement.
{"series": "NHNH* → 2 NH*, on the clean faces of conductors", "what_changes": "the face", "about": "These values are gathered from the members' own records, and the series may have further members that aren't given here. A pair of members is compared in the methods that have both. The methods disagree on it if two put it in opposite orders, each by more than any stated margin, and it's otherwise too close to tell if one is within that margin. Signs are counted likewise. A percentage is null where the mean size is within the margin. Agreement between methods doesn't show that they're right.", "quantities": [{"quantity": "the reaction's energy, in eV", "methods_and_checks": ["Plane-wave PAW DFT. rev-vdW-DF2 made the structures and vibrations, from starts that learned potentials proposed, and r²SCAN+rVV10, optB88-vdW and RPBE are single points on those structures. optB88-vdW is close kin to rev-vdW-DF2, so their agreement shows little, and RPBE has no dispersion, so it binds large fragments too weakly. A star marks what is adsorbed. Each fragment is alone in its cell on a clean face, where a film that grows is crowded and rough. Energies are electronic, with no zero-point energy unless they say so. Against 9 binding energies of H, O and small molecules on Ru, Rh and Ir, derived from measurements, the mean absolute error was 0.33 eV (29% of the mean size) in rev-vdW-DF2, 0.49 (43%) in r²SCAN+rVV10, 0.33 (29%) in optB88-vdW and 0.29 (25%) in RPBE. In rev-vdW-DF2, all of them were too strong. RPBE's error is mostly that of NH₃ and two alkanes, which it binds too weakly or not at all. In rev-vdW-DF2, 7 differences between them of over 0.2 eV (0.61 on average) were 25% off, and 100% had the right sign. So rev-vdW-DF2 missed our pass mark (0.2 eV and 25%, with differences under 50% off and 85% right in sign). Trends between faces are barely tested. No measured case had a halogen, a precursor or a large ligand, or was on Mo or a compound."], "members": [{"member": "Cu(111)", "rev-vdW-DF2": -0.92, "r²SCAN+rVV10": -1.15, "optB88-vdW": -0.95, "RPBE": -0.79}, {"member": "HfN(100)", "rev-vdW-DF2": -0.41, "r²SCAN+rVV10": -0.78, "optB88-vdW": -0.64, "RPBE": -0.83}, {"member": "Ir(100)", "rev-vdW-DF2": -0.54, "r²SCAN+rVV10": -0.63, "optB88-vdW": -0.51, "RPBE": -0.46}, {"member": "Ir(111)", "rev-vdW-DF2": -1.52, "r²SCAN+rVV10": -1.66, "optB88-vdW": -1.49, "RPBE": -1.36}, {"member": "Ir(211)", "rev-vdW-DF2": -1.06, "r²SCAN+rVV10": -1.17, "optB88-vdW": -1.07, "RPBE": -1.03}, {"member": "Mo(110)", "rev-vdW-DF2": -2.44, "r²SCAN+rVV10": -2.61, "optB88-vdW": -2.48, "RPBE": -2.42}, {"member": "Mo(111)", "rev-vdW-DF2": -2.08, "r²SCAN+rVV10": -2.15, "optB88-vdW": -2.03, "RPBE": -1.69}, {"member": "Mo(321)", "rev-vdW-DF2": -2.38, "r²SCAN+rVV10": -2.6, "optB88-vdW": -2.38, "RPBE": -2.37}, {"member": "Ni(111)", "rev-vdW-DF2": -1.81, "r²SCAN+rVV10": -1.72, "optB88-vdW": -1.82, "RPBE": -1.73}, {"member": "Pt(111)", "rev-vdW-DF2": -1.24, "r²SCAN+rVV10": -1.48, "optB88-vdW": -1.2, "RPBE": -1.08}, {"member": "Rh(100)", "rev-vdW-DF2": -1.05, "r²SCAN+rVV10": -1.18, "optB88-vdW": -1.01, "RPBE": -0.93}, {"member": "Rh(111)", "rev-vdW-DF2": -1.73, "r²SCAN+rVV10": -1.88, "optB88-vdW": -1.72, "RPBE": -1.64}, {"member": "Rh(211)", "rev-vdW-DF2": -1.07, "r²SCAN+rVV10": -1.07, "optB88-vdW": -1.1, "RPBE": -1.23}, {"member": "Ru(0001)", "rev-vdW-DF2": -2.25, "r²SCAN+rVV10": -2.42, "optB88-vdW": -2.27, "RPBE": -2.13}, {"member": "Ru(10-11)", "rev-vdW-DF2": -1.79, "r²SCAN+rVV10": -1.95, "optB88-vdW": -1.75, "RPBE": -1.67}, {"member": "Ru(10-15)", "rev-vdW-DF2": -1.46, "r²SCAN+rVV10": -1.49, "optB88-vdW": -1.43, "RPBE": -1.58}, {"member": "TiN(100)", "rev-vdW-DF2": 0.05, "r²SCAN+rVV10": -0.27, "optB88-vdW": -0.16, "RPBE": -0.38}, {"member": "W(110)", "rev-vdW-DF2": -2.57, "r²SCAN+rVV10": -2.78, "optB88-vdW": -2.58, "RPBE": -2.53}, {"member": "β-Mo₂N(001)", "rev-vdW-DF2": -1.37, "r²SCAN+rVV10": -1.3, "optB88-vdW": -1.39, "RPBE": -1.29}, {"member": "ε-TaN(10-11)", "rev-vdW-DF2": -1.96, "r²SCAN+rVV10": -2.06, "optB88-vdW": -2.08, "RPBE": -2.06}], "agreement": {"margin": 0.05, "all methods but RPBE": {"on_each_member's_sign": {"agree": 19, "disagree": 0, "too_close_to_tell": 1}, "on_each_pair's_order": {"agree": 175, "disagree": 6, "too_close_to_tell": 9}}, "all methods": {"on_each_member's_sign": {"agree": 19, "disagree": 0, "too_close_to_tell": 1}, "on_each_pair's_order": {"agree": 168, "disagree": 10, "too_close_to_tell": 12}}, "r²SCAN+rVV10 against rev-vdW-DF2": {"on_each_member's_sign": {"agree": 19, "disagree": 0, "too_close_to_tell": 1}, "on_each_pair's_order": {"agree": 178, "disagree": 4, "too_close_to_tell": 8}, "mean_difference": -0.137, "mean_absolute_difference_as_percent_of_the_mean_size": 10.3, "mean_absolute_difference_in_changes_between_members_as_percent_of_their_mean_size": 16.0}, "optB88-vdW against rev-vdW-DF2": {"on_each_member's_sign": {"agree": 19, "disagree": 0, "too_close_to_tell": 1}, "on_each_pair's_order": {"agree": 182, "disagree": 1, "too_close_to_tell": 7}, "mean_difference": -0.023, "mean_absolute_difference_as_percent_of_the_mean_size": 3.4, "mean_absolute_difference_in_changes_between_members_as_percent_of_their_mean_size": 9.3}, "RPBE against rev-vdW-DF2": {"on_each_member's_sign": {"agree": 19, "disagree": 0, "too_close_to_tell": 1}, "on_each_pair's_order": {"agree": 175, "disagree": 4, "too_close_to_tell": 11}, "mean_difference": 0.02, "mean_absolute_difference_as_percent_of_the_mean_size": 9.6, "mean_absolute_difference_in_changes_between_members_as_percent_of_their_mean_size": 24.1}}}, {"quantity": "the barrier, as the rise from the reactants to the highest of them, the top and the products, in eV", "methods_and_checks": ["Plane-wave PAW DFT. rev-vdW-DF2 made the structures and vibrations, from starts that learned potentials proposed, and r²SCAN+rVV10, optB88-vdW and RPBE are single points on those structures. optB88-vdW is close kin to rev-vdW-DF2, so their agreement shows little, and RPBE has no dispersion, so it binds large fragments too weakly. A star marks what is adsorbed. Each fragment is alone in its cell on a clean face, where a film that grows is crowded and rough. Energies are electronic, with no zero-point energy unless they say so. Against 15 barriers of small molecules on Ru, Rh, Ir and NiAl, derived from measurements (three are those of functionals that match molecular beams, one of them RPBE), the mean absolute error was 0.41 eV (46% of the mean size) in rev-vdW-DF2, 0.50 (55%) in r²SCAN+rVV10, 0.35 (39%) in optB88-vdW and 0.16 (18%) in RPBE. On average rev-vdW-DF2 put the 7 from the gas 0.56 eV (77%) too low, the 5 splittings on the surface 0.29 eV (31%) too low and the 3 recombinations 0.28 eV (22%) too high. In rev-vdW-DF2, 29 differences between them of over 0.2 eV (0.87 on average) were 58% off, and 86% had the right sign. So rev-vdW-DF2 missed our pass mark (0.2 eV and 25%, with differences under 50% off and 85% right in sign). RPBE met it. Trends between faces are barely tested. No measured case had a halogen, a precursor or a large ligand, or was on Mo or a silicide."], "members": [{"member": "Cu(111)", "rev-vdW-DF2": 0.71, "r²SCAN+rVV10": 0.62, "optB88-vdW": 0.69, "RPBE": 0.86}, {"member": "HfN(100)", "rev-vdW-DF2": 1.1, "r²SCAN+rVV10": 1.07, "optB88-vdW": 1.02, "RPBE": 1.21}, {"member": "Ir(100)", "rev-vdW-DF2": 0.55, "r²SCAN+rVV10": 0.62, "optB88-vdW": 0.51, "RPBE": 0.55}, {"member": "Ir(111)", "rev-vdW-DF2": 1.05, "r²SCAN+rVV10": 1.09, "optB88-vdW": 1.09, "RPBE": 1.21}, {"member": "Ir(211)", "rev-vdW-DF2": 1.04, "r²SCAN+rVV10": 0.97, "optB88-vdW": 1.1, "RPBE": 1.45}, {"member": "Mo(110)", "rev-vdW-DF2": 0.22, "r²SCAN+rVV10": 0.25, "optB88-vdW": 0.2, "RPBE": 0.23}, {"member": "Mo(111)", "rev-vdW-DF2": 0.27, "r²SCAN+rVV10": 0.31, "optB88-vdW": 0.25, "RPBE": 0.43}, {"member": "Mo(321)", "rev-vdW-DF2": 0.18, "r²SCAN+rVV10": 0.2, "optB88-vdW": 0.16, "RPBE": 0.19}, {"member": "Ni(111)", "rev-vdW-DF2": 0.46, "r²SCAN+rVV10": 0.51, "optB88-vdW": 0.45, "RPBE": 0.56}, {"member": "Pt(111)", "rev-vdW-DF2": 1.41, "r²SCAN+rVV10": 1.43, "optB88-vdW": 1.44, "RPBE": 1.55}, {"member": "Rh(100)", "rev-vdW-DF2": 0.84, "r²SCAN+rVV10": 0.91, "optB88-vdW": 0.8, "RPBE": 0.84}, {"member": "Rh(111)", "rev-vdW-DF2": 0.78, "r²SCAN+rVV10": 0.79, "optB88-vdW": 0.8, "RPBE": 0.89}, {"member": "Rh(211)", "rev-vdW-DF2": 0.79, "r²SCAN+rVV10": 0.83, "optB88-vdW": 0.77, "RPBE": 0.77}, {"member": "Ru(0001)", "rev-vdW-DF2": 0.68, "r²SCAN+rVV10": 0.75, "optB88-vdW": 0.66, "RPBE": 0.72}, {"member": "Ru(10-11)", "rev-vdW-DF2": 0.57, "r²SCAN+rVV10": 0.61, "optB88-vdW": 0.56, "RPBE": 0.61}, {"member": "Ru(10-15)", "rev-vdW-DF2": 0.66, "r²SCAN+rVV10": 0.74, "optB88-vdW": 0.62, "RPBE": 0.66}, {"member": "TiN(100)", "rev-vdW-DF2": 1.61, "r²SCAN+rVV10": 1.57, "optB88-vdW": 1.48, "RPBE": 1.49}, {"member": "W(110)", "rev-vdW-DF2": 0.15, "r²SCAN+rVV10": 0.17, "optB88-vdW": 0.13, "RPBE": 0.17}, {"member": "β-Mo₂N(001)", "rev-vdW-DF2": 1.15, "r²SCAN+rVV10": 1.23, "optB88-vdW": 1.1, "RPBE": 1.18}, {"member": "ε-TaN(10-11)", "rev-vdW-DF2": 0.92, "r²SCAN+rVV10": 0.89, "optB88-vdW": 0.86, "RPBE": 0.93}], "agreement": {"margin": 0.05, "all methods but RPBE": {"on_each_member's_sign": {"agree": 20, "disagree": 0}, "on_each_pair's_order": {"agree": 168, "disagree": 2, "too_close_to_tell": 20}}, "all methods": {"on_each_member's_sign": {"agree": 20, "disagree": 0}, "on_each_pair's_order": {"agree": 159, "disagree": 7, "too_close_to_tell": 24}}, "r²SCAN+rVV10 against rev-vdW-DF2": {"on_each_member's_sign": {"agree": 20, "disagree": 0}, "on_each_pair's_order": {"agree": 173, "disagree": 0, "too_close_to_tell": 17}, "mean_difference": 0.021, "mean_absolute_difference_as_percent_of_the_mean_size": 6.2, "mean_absolute_difference_in_changes_between_members_as_percent_of_their_mean_size": 11.9}, "optB88-vdW against rev-vdW-DF2": {"on_each_member's_sign": {"agree": 20, "disagree": 0}, "on_each_pair's_order": {"agree": 173, "disagree": 1, "too_close_to_tell": 16}, "mean_difference": -0.0225, "mean_absolute_difference_as_percent_of_the_mean_size": 5.0, "mean_absolute_difference_in_changes_between_members_as_percent_of_their_mean_size": 9.8}, "RPBE against rev-vdW-DF2": {"on_each_member's_sign": {"agree": 20, "disagree": 0}, "on_each_pair's_order": {"agree": 164, "disagree": 4, "too_close_to_tell": 22}, "mean_difference": 0.068, "mean_absolute_difference_as_percent_of_the_mean_size": 10.8, "mean_absolute_difference_in_changes_between_members_as_percent_of_their_mean_size": 24.0}}}]}